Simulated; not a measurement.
{"formula": "YFe4Al8", "space_group": "I4/mmm", "property": "phonon-limited electrical resistivity", "method": {"name": "Harmonic phonons and their coupling to each spin's electrons by linear response in PBEsol, without spin–orbit coupling, and then the Boltzmann equation with the spins held in the ground state's order, whose result our own script scales to the converged plasma energies", "program": "dft", "known_error": "It leaves out magnons and disorder of the spins, and in our tests it gave 0.24 to 0.79 times the measured resistivities of seven magnets that are ordered at 300 K, and Fe's current a polarisation of 21%, against 77% measured in a film (arXiv:2412.20531)."}, "notes": ["The mesh of phonons stands for a supercell 15 Å wide.", "The resistivity that is given without an axis is the inverse of the conductivity's mean over directions, any mean free path is a mean too, and each plasma energy a root mean square.", "Magnons and disorder of the spins are left out. They add to the resistivity and mix the two spins' currents, the more so the nearer the ordering temperature is, which isn't calculated here.", "A magnet's phonons are interpolated plainly, with no correction from the mesh for the Fermi surface, which can put λ a fifth or more off.", "These numbers are for spins that are held in order, which can itself make directions differ. If the real crystal orders only below 300 K, or not at all, then at 300 K its current isn't polarised, and any disordered moments may scatter more than the phonons do.", "It's in PBEsol since we don't run r²SCAN's linear response on magnets.", "The remaining notes are on the crystal's structure and ground state.", "r²SCAN can give a metal moments that are too large, or that the real one lacks, and can choose the wrong order."], "caution": "Some of these results are doubtful; see the notes after them.", "values": {"resistivity_300K_microohm_cm": 22, "resistivity_by_axis_300K_microohm_cm": {"a": 18, "c": 36}, "current_weighted_mean_free_path_300K_nm": 11, "currents_spin_polarisation_towards_the_majority_percent": 44, "largest_size_of_that_polarisation_along_any_direction_percent": 70, "carriers_by_spin": {"majority": {"plasma_energy_eV": 2.6, "states_at_fermi_level_per_eV_per_atom": 0.2, "electron_phonon_coupling_lambda": 0.2, "transport_electron_phonon_coupling": 0.21}, "minority": {"plasma_energy_eV": 2.1, "states_at_fermi_level_per_eV_per_atom": 0.43, "electron_phonon_coupling_lambda": 0.41, "transport_electron_phonon_coupling": 0.35}}}, "structure": {"cell": {"a": 8.718, "c": 4.997}, "sites": [["Y", "2a", 0, 0, 0], ["Fe", "8f", 0.25, 0.25, 0.25], ["Al", "8i", 0.3416, 0, 0], ["Al", "8j", 0.2776, 0.5, 0]], "relaxed_in": "r²SCAN", "starting_structure": "a calculated one from the Materials Project"}, "ground_state": {"method": "r²SCAN", "program": "dft", "energy_above_hull_meV_per_atom": 0, "magnetic_order": "ferromagnetic"}, "notes_on_the_results": {"notes": ["The values aren't for the structure given, but for the one to which it relaxes again in PBEsol, where its volume is 2.9% smaller. The moments within its atoms' spheres are 32% below the ground state's, and its net moment is 5.09 μB per formula unit, against the ground state's 7.06.", "The current is shared between the spins by Ziman's formula, as if only phonons scattered, and no collision flipped a spin. Its polarisation is then +44% in the mean over directions, and runs from +37% to +70% with the direction.", "Any mean free path isn't scaled to the converged plasma energies, and its convergence wasn't checked. With an eighth of the points on the mesh for the Fermi surface, the resistivity differs by up to 6%. For any spin that carries much of the current, the full mesh's density of states is within 3% of the converged one. The phonons' own mesh wasn't refined. The phonons were calculated directly at none of the wavevectors that would double the primitive cell, so an instability there could be missed."]}, "run_times": {"this_property": ["PBEsol single point, 2 runs (13 atoms, spin-polarised): 10 s (45 k-points) and 27 s (500 k-points) on 4 vCPUs (AMD EPYC).", "PBEsol relaxation (13 atoms, 180 k-points, spin-polarised, 6 steps): 11 s on 16 vCPUs (AMD EPYC).", "PBEsol DFPT electron–phonon coupling with its ground state and Boltzmann resistivity (13 atoms, 6×6×6 k-mesh, 3×3×3 q-mesh, 18×18×18 fine k- and q-mesh, spin-polarised): 53 min on 60 vCPUs (Intel Xeon).", "Together these used 53 vCPU-hours."]}}